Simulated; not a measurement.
{"formula": "La2PTe", "space_group": "R-3m", "property": "plasma frequency and Fermi velocity", "method": {"name": "r²SCAN+rVV10", "program": "The DFT code and BoltzTraP2 26.3.1", "known_error": "In our tests on 28 metals, its plasma frequencies missed the measured ones by 13% in the median and were mostly too high, most of all in the magnets Fe and FeSn, at 1.7 and 2.6 times the measured."}, "notes": ["BoltzTraP2 interpolated the bands from 169 irreducible k-points. The sums over the Fermi surface are at 300 K, without spin–orbit coupling. The plasma frequency is Drude's, unscreened. All electrons are taken to have one mean free path λ, which isn't calculated. Correlations that make electrons heavier are left out."], "values": {"plasma_frequency_eV": 3.46, "rms_fermi_velocity_1e5_m_per_s": 5.55, "resistivity_times_mean_free_path_1e-16_ohm_m2": 23.6, "lowest_plasma_frequency_eV": 2.76, "highest_plasma_frequency_eV": 3.76, "resistivity_times_mean_free_path_along_best_axis_1e-16_ohm_m2": 20.2, "resistivity_times_mean_free_path_along_worst_axis_1e-16_ohm_m2": 35.4}, "structure": {"cell": {"a": 4.358, "c": 22.256}, "sites": [["La", "6c", 0, 0, 0.261], ["P", "3a", 0, 0, 0], ["Te", "3b", 0, 0, 0.5]], "relaxed_in": "r²SCAN+rVV10", "starting_structure": "a calculated one from the Alexandria database"}, "ground_state": {"method": "r²SCAN+rVV10", "program": "dft", "energy_above_hull_meV_per_atom": 0, "magnetic_order": "none"}, "notes_on_the_results": {"notes": ["The plasma frequency is 3.76 eV in the ab plane and 2.76 along c, with a root mean square of 3.46. On their own k-mesh, these sums have 0.45 states per eV and atom at the Fermi level.", "The resistivity times λ is 20.2 × 10⁻¹⁶ Ω m² in the ab plane and 35.4 along c, with a harmonic mean of 23.6."]}, "run_times": {"this_property": ["r²SCAN+rVV10 single point with band energies, 2 runs (4 atoms, 392 k-points): 10 s (bands at 88 k-points) and 14 s (bands at 169 k-points) on 4 vCPUs (AMD EPYC).", "r²SCAN+rVV10 single point with band energies (4 atoms, 392 k-points, bands at 320 k-points): 10 s on 16 vCPUs (AMD EPYC).", "BoltzTraP2, band interpolation and Boltzmann transport, 2 runs (4 atoms, 2 bands): 4 s (88 irreducible k-points) and 5 s (169 irreducible k-points) on 4 vCPUs (AMD EPYC).", "Together these used 4.9 vCPU-minutes."]}}